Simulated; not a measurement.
{"fragment": "Ni(cyclo[CCHCHCHCH])(CH2CHCH2)", "formula": "NiC8H9", "covered_by": "Ni(Cp)*, 1 in the cell, or 0.6 a nm²", "abbreviations": {"Cp": "cyclopentadienyl, C5H5"}, "face": "NiAl(110)", "about": "Part of a network of reactions for the thermal atomic layer deposition of NiAl on itself. The slab was cut from the crystal at rev-vdW-DF2's lattice (a = 2.881 Å), and is 6.2 Å thick, with its lowest 50% of atoms held and Al and Ni outermost. In rev-vdW-DF2 it had the lowest surface energy of 8 endings of 5 low-index faces that aren't polar, each in its smallest cell, at chemical potentials midway between those of the film's equilibria with its two neighbouring solids. In rev-vdW-DF2's tests of this slab with Cl, CO and an adatom, a finer k-mesh than the energies' moved an energy of adsorption by up to 0.02 eV (1.2%), a wider cell (where the site was the same) by 0.01 eV (1.1%), and more held layers by 0.04 eV (2.9%), where the percentages are of those energies' mean size.", "method": "Plane-wave PAW DFT in our DFT code. rev-vdW-DF2 made the structures and vibrations, from starts that learned potentials proposed, and r²SCAN+rVV10, optB88-vdW and RPBE are single points on those structures. optB88-vdW is close kin to rev-vdW-DF2, so their agreement shows little. RPBE has no dispersion, so it binds large fragments too weakly, to the slab and to each other. A star marks what is adsorbed. Energies are electronic, with no zero-point energy unless they say so. PET-MAD ran with D3 dispersion. The slab is Al56Ni56, with its lowest 56 atoms held, in a cell of 1.64 nm² by 25 Å, with a dipole correction. Its k-mesh is 2×2 shifted for structures and 3×3 for energies, which are extrapolated from a Gaussian smearing of 0.2 eV. Each energy had a search for lower electronic states. rev-vdW-DF2's also tested for a magnet, and the other methods have spin only where it found one. In a bond or a structure the slab's atoms are marked (s) and the layer's (l), and z is from the slab's highest atom under the layer alone. Atoms count as bonded within 1.22 times the sum of their covalent radii plus 0.1 Å, and hollows of different stacking aren't told apart. Wavenumbers are with the slab held still, so by the reduced mass the stretch of a bond to one of its atoms is too low, by up to about half where that atom is much the lighter. The layer is held still too, so the stretch of a heavy atom's bond to one of its light atoms can be several times too low. The layer's copies are spectators, and whatever the equation names is added to them. Every structure has that same count, which stay whole on the slab but are arranged anew, and its energy is taken against the layer alone, as its own search arranged it, which needn't be the lowest way. What is added can squeeze the spectators into the rest of a small cell, which can cost more than on a wide face at this coverage. Only a metal atom that is added, bare or in a complex, may bond to spectators, and not if one of its ligands is their like. Any other bond to one counts as another species, and so as another step. Whether such a layer would form, or last at a process's temperature, isn't tested here.", "the_layer_alone_in_rev-vdW-DF2": {"copies_by_their_bonds": {"Ni to 2 Al and 2 Ni": 1}}, "known_errors": ["Against 9 binding energies of H, O and small molecules on Ru, Rh and Ir, derived from measurements, the mean absolute error was 0.33 eV (29% of the mean size) in rev-vdW-DF2, 0.49 (43%) in r²SCAN+rVV10, 0.33 (29%) in optB88-vdW and 0.29 (25%) in RPBE. In rev-vdW-DF2, all of them were too strong. RPBE's error is mostly that of NH₃ and two alkanes, which it binds too weakly or not at all. In rev-vdW-DF2, 7 differences between them of over 0.2 eV (0.61 on average) were 25% off, and 100% had the right sign. So rev-vdW-DF2 missed our pass mark (0.2 eV and 25%, with differences under 50% off and 85% right in sign). Trends between faces are barely tested. No measured case had a halogen, a precursor or a large ligand, or was on Mo or a compound.", "In all 26 whole reactions that were checked against tabulated enthalpies (of metal halides, carbonyls and RuO₄), all four methods put the way from the gaseous precursor to the film too far uphill, by a mean 1.6 to 1.9 eV a molecule (47% to 57% of the mean size). Their spread doesn't show this error, and how it's shared among the steps is unknown.", "That check is of clean faces. Among spectators only two values were checked, water's binding among O on Ru and CO's barrier to burning among O on Rh (with 0.44 of a layer, against the measured 0.5), and the mean absolute error was 0.18 eV (20% of the mean size) in rev-vdW-DF2, 0.33 (37%) in r²SCAN+rVV10, 0.18 (21%) in optB88-vdW and 0.27 (30%) in RPBE. These are too few for a pass.", "A lower arrangement may exist. A fragment that is no step's reactant has seldom had such a start.", "Of 161 random states and tops on covered faces, a search twice as long from another seed found one lower by over 0.1 eV for 29 (18%), by 1.12 eV at most, and only a higher one for 25. It found one for 1 of the 2 that had none.", "In 14 random cases with no spin in the narrower cells, VASP's r²SCAN+rVV10 gave the saddles' heights over their two ends within 0.008 eV of this program's on average (1.0% of their mean size), and 0.04 eV at worst."], "search": "The learned potential PET-MAD relaxed 56 starts, and then 32 changes to the lowest. Some were set aside, as it broke up (1 start). Another learned potential relaxed the lowest again. DFT relaxed 4 of the proposed structures.", "reaction": "Ni(solid) + 8 CH4(g) → Ni(cyclo[CCHCHCHCH])(CH2CHCH2)* + 11.5 H2(g)", "its_energy_eV": {"covered": {"rev-vdW-DF2": 8.67, "r²SCAN+rVV10": 9.62, "optB88-vdW": 8.68, "RPBE": 11.23, "range": "2.56 eV, 27% of their mean size (0.95 eV without RPBE)", "signs": "agree"}, "clean": {"rev-vdW-DF2": 8.69, "r²SCAN+rVV10": 9.64, "optB88-vdW": 8.71, "RPBE": 11.13}}, "rise_from_the_clean_face_eV": {"rev-vdW-DF2": -0.02, "r²SCAN+rVV10": -0.02, "optB88-vdW": -0.03, "RPBE": 0.1, "range": "0.13 eV, of values near zero (0.01 eV without RPBE)", "signs": "too near zero to tell"}, "in_rev-vdW-DF2": {"bonded": "Ni to 2 Al and 2 Ni; C to 1 Ni (×2); C to 1 Al and 1 Ni; C to 1 Al", "bonded_on_the_clean_face": "Ni to 2 Al and 2 Ni; C to 1 Ni (×3); C to 1 Al", "bonds_to_the_slab_Å": {"Ni1–Ni(s)": [2.42, 2.56], "Ni1–Al(s)": [2.72, 2.73], "C10–Ni(s)": [2.02], "C11–Ni(s)": [2.18], "C11–Al(s)": [2.5], "C13–Ni(s)": [2.27], "C17–Al(s)": [2.24]}, "own_bonds_Å": {"Ni1–C2": 2.04, "Ni1–C5": 2.0, "C2–C5": 1.41, "Ni1–C7": 2.11, "C5–C7": 1.41, "Ni1–C10": 1.92, "C10–C11": 1.48, "C11–C13": 1.45, "C13–C15": 1.42, "C10–C17": 1.47, "C15–C17": 1.42}, "bader_charge_e": -0.98, "bader_charges_e": {"Ni1": 0.17, "C2": -0.11, "C5": -0.07, "C7": -0.17, "C10": -0.31, "C11": -0.27, "C13": -0.12, "C15": -0.08, "C17": -0.35}, "work_function_eV": {"the_layer_alone": 4.55, "with_it": 4.13}, "wavenumbers_cm-1": "40 75 80 100 116 130 141 155 245 249 272 321 334 373 416 479 563 597 711 730 733 744 789 806 834 863 872 901 914 947 966 1005 1007 1043 1061 1098 1197 1212 1216 1277 1359 1367 1378 1453 1483 2952 3012 3015 3033 3089 3110 3110 3119 3126", "to_the_nearest_spectators_Å": ["H12–H(l) 2.23"], "structure_Å": "Ni1 0.00 0.00 1.75; C2 0.36 0.01 3.76; H3 0.60 0.93 4.28; H4 1.12 -0.78 3.83; C5 -0.97 -0.33 3.46; H6 -1.77 0.40 3.66; C7 -1.25 -1.45 2.65; H8 -0.59 -2.32 2.71; H9 -2.27 -1.67 2.35; C10 1.30 1.41 1.65; C11 2.77 1.30 1.69; H12 3.25 0.35 1.98; C13 3.32 2.57 2.13; H14 4.35 2.74 2.44; C15 2.24 3.43 2.42; H16 2.33 4.44 2.82; C17 1.02 2.78 2.09; H18 0.03 3.15 2.35; Al(s) -1.35 1.51 -0.08; Al(s) 1.02 -1.77 -0.04; Ni(s) 1.09 0.77 -0.26; Ni(s) -1.35 -1.00 -0.19; Al(s) 3.44 -0.20 -0.20; Ni(s) 3.50 2.29 -0.11; Al(s) 0.96 3.30 -0.09; H(l) 4.83 0.01 3.51"}, "notes": ["Some of the clean face's values are from a cell of another width."], "doubts": ["Some of these results are doubtful; see the notes after them."], "notes_on_the_results": {"doubts": ["Ni(cyclo[CCHCHCHCH])(CH2CHCH2)* has a ring that lies on the surface, and holds its Ni by only one carbon, so it's well on the way to splitting.", "Ni(cyclo[CCHCHCHCH])(CH2CHCH2)* on the clean face has a ring that lies on the slab, and holds its Ni by only one carbon, so it's well on the way to splitting."]}, "run_times": ["a search for a fragment's layers with the learned potential PET-MAD (200 atoms): 2,827 s on 16 vCPUs (AMD EPYC).", "anneals by molecular dynamics, and relaxations with a learned potential, and not DFT (123 atoms): 146 s on one shared H100.", "relaxations with a learned potential, and not DFT, 2 runs (123 to 141 atoms): 1 to 4 s each on one shared H100.", "rev-vdW-DF2 relaxation of a slab in our DFT code, 8 runs (123 to 141 atoms): 384 to 2,691 s each on 16 vCPUs (AMD EPYC, Intel Xeon).", "rev-vdW-DF2 single point on a slab in our DFT code, with a search for lower electronic states, 3 runs (123 to 141 atoms): 55 to 331 s each on 16 vCPUs (AMD EPYC).", "a search for a fragment's poses with the learned potential PET-MAD (130 atoms): 1,034 s on 16 vCPUs (AMD EPYC).", "a search for a fragment's poses among spectators with the learned potential PET-MAD (141 atoms): 438 s on 16 vCPUs (AMD EPYC).", "r²SCAN+rVV10 single point on a slab in our DFT code, with a search for lower electronic states, 2 runs (123 to 141 atoms): 213 to 375 s each on 16 vCPUs (AMD EPYC).", "optB88-vdW single point on a slab in our DFT code, with a search for lower electronic states, 2 runs (123 to 141 atoms): 90 to 95 s each on 16 vCPUs (AMD EPYC).", "RPBE single point on a slab in our DFT code, with a search for lower electronic states, 2 runs (123 to 141 atoms): 48 to 78 s each on 16 vCPUs (AMD EPYC, Intel Xeon).", "rev-vdW-DF2 force constants of an adsorbate by finite differences in our DFT code, 3 runs (141 atoms): 876 to 3,137 s each on 16 vCPUs (AMD EPYC, Intel Xeon)."]}